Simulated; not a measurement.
{"subject": "Diffusion of one C adatom on bare GaN(10-10)", "series": ["Adatoms on bare GaN(10-10), in which the adatom changes", "C adatoms on bare faces of compounds and semiconductors, in which the substrate changes"], "substrate": "The cell has Ga₄₈N₄₈ and one adatom, in 10.85 × 10.35 Å at 118°, and is 24.6 Å high. The slab was cut from the bulk crystal, with 4 bilayers and a bare, relaxed back. The lowest 2 are held. Its lattice constants are r²SCAN+rVV10's. The clean slab was relaxed in each semilocal method, also from one random shake, which found nothing lower by over 0.02 eV.", "method": {"r²SCAN+rVV10": "Plane-wave PAW in the DFT code, with a cutoff of 510 eV (the middle of a smooth one), 2 × 2 k-points centred on Γ, Gaussian smearing of 0.01 eV extrapolated to zero, and a dipole correction. Spin is collinear, with a free moment. Each site and saddle is converged to 0.03 eV/Å on DFT's own forces, and each saddle's DFT curvature along its path is negative or nearly zero, unless a doubt says otherwise. Forces had an SCF tolerance of 1e-6 eV an atom, which is looser than the default. Each energy had the default, and the program's search for lower electronic states.", "rev-vdW-DF2": "Converged in the same way in the same cell, with a cutoff of 510 eV. Its points began at r²SCAN+rVV10's, and it had no search of its own for other sites or paths.", "PBEsol": "Converged in the same way in the same cell, with a cutoff of 510 eV. Its points began at r²SCAN+rVV10's, and it had no search of its own for other sites or paths.", "HSE06+D3(BJ)": "Single points on r²SCAN+rVV10's structures, at 510 eV, with the search for lower electronic states. D3 has its published weights, under which its coefficients can jump along a path, so the barriers are HSE06's without it. Only each route's highest saddle was repeated.", "search": "The learned potential PET-MAD-S v1.6.0 and then PET-OMat-S v1.0.0, corrected to this case's 60 r²SCAN+rVV10 points, proposed the structures. From 18 unlike places it found 5 sites and traced 13 paths between sites. Exchange with the surface's atoms isn't covered. Every energy here is DFT's, but which sites a saddle joins, and the stability of each point in other directions, rest on that corrected potential. Routes that stop at a minimum beneath the surface weren't sought.", "left_out": "The energies have no zero-point or thermal part, and no spin–orbit coupling. The cell is neutral, and the surface has no defects but those named."}, "known_errors": ["Against 87 measured barriers on flat faces, mostly of metals, r²SCAN+rVV10's median error is 26% (0.08 eV), more often too high than too low, which misses our mark of 20%. Between cases that share an adatom or a substrate and differ by over 0.1 eV, it has the right order in 169 of 186 pairs, with a mean error of 47% of the mean difference. The measurements have errors too, and those of different laboratories sometimes differ severalfold. Only 9 of them aren't on metals (Ge(001), Si(001), TiO2(110), graphene), and there the median error is 31% (0.09 eV), or 26% in PBEsol.", "Against 26 measured adsorption energies of metal atoms, nearly all on metals, r²SCAN+rVV10's median error is 26% (0.53 eV; always guessing the measured median gives 15%), and it binds too strongly in 21. That misses our mark of 10%.", "A harder search from other starts, begun on another potential, was made for 19 random cases of this sort (4 slower ones, on the less symmetric faces above all, had not ended, and may do worse). It changed 1 of 18 barriers by over 0.03 eV (+0.12 eV), and 3 more had a value in only one of the searches. Rearranged structures are only met by chance, and it met one over 0.1 eV below the usual search's lowest in 4 of those cases. In one its lowest site was 0.1 eV (3%) lower.", "Thicker or wider slabs of this sort weren't tried with an adatom."], "meanings": "An adsorption energy is from the clean slab and the free atom, and is negative where the atom binds. A barrier for hopping is the highest saddle on the lowest route that was found from the adatom's lowest site to a copy of it, less that site's energy. A structure counts as rearranged, and not as a site, if an atom of the slab has left its place, or if the adatom lies over 2 Å below where it would touch the slab from above (by covalent radii).", "doubts": ["Some of these results are doubtful; see the notes after them."], "energies_eV": {"barrier for hopping, in the easiest direction": {"r²SCAN+rVV10": 2.778, "rev-vdW-DF2": 2.533, "PBEsol": 2.395, "HSE06": 2.983}, "barrier for hopping, in any other direction": {"r²SCAN+rVV10": 2.939, "rev-vdW-DF2": 3.113, "PBEsol": 2.704, "HSE06": 3.085}, "adsorption energy": {"r²SCAN+rVV10": -4.842, "rev-vdW-DF2": -5.348, "PBEsol": -5.35, "HSE06+D3(BJ)": -4.861}, "adsorption energy in the rearranged structure": {"r²SCAN+rVV10": -4.947}}, "agreement_between_methods": ["The barrier for hopping spans 0.588 eV among these 4 methods, or 22% of their mean size.", "The adsorption energy spans 0.508 eV among these 4 methods, or 10% of their mean size.", "They agree on the sign of each energy that more than one of them gives."], "rates_per_second": {"about": "At 25, 100, 250 and 400 °C, for crossing one copy of that saddle from the site that its barrier counts from, by transition-state theory with no tunnelling or recrossing. Every method takes r²SCAN+rVV10's prefactors, which treat the adatom alone, on a held slab, as a quantum harmonic oscillator. The prefactors haven't been checked against measurements, and an error of 0.1 eV in a barrier changes a rate 49-fold at 25 °C and 5.6-fold at 400 °C.", "hopping, in the easiest direction": {"prefactor": "3.1e13, 2.2e13, 1.6e13, 1.3e13 (assumed to be that for hopping in any other direction, so these rates may be tenfold off or more)", "r²SCAN+rVV10": "3.4e-34, 6.7e-25, 2.7e-14, 2.1e-8", "rev-vdW-DF2": "4.7e-30, 1.4e-21, 6.2e-12, 1.4e-6", "PBEsol": "1.0e-27, 9.9e-20, 1.3e-10, 1.5e-5", "HSE06": "1.2e-37, 1.1e-27, 2.9e-16, 6.1e-10", "fastest_over_slowest": "8.7e9, 8.7e7, 4.6e5, 2.5e4"}, "hopping, in any other direction": {"prefactor": "3.1e13, 2.2e13, 1.6e13, 1.3e13 (from vibrations of 7.2, 7.6 and 43.6 THz at the site, and 12.4 and 19.5 THz across the saddle)", "r²SCAN+rVV10": "6.5e-37, 4.5e-27, 7.6e-16, 1.3e-9", "rev-vdW-DF2": "7.4e-40, 2.0e-29, 1.6e-17, 6.5e-11", "PBEsol": "6.1e-33, 6.6e-24, 1.4e-13, 7.5e-8", "HSE06": "2.2e-39, 4.7e-29, 3.0e-17, 1.1e-10", "fastest_over_slowest": "8.2e6, 3.3e5, 8.7e3, 1.2e3"}}, "routes_in_r²SCAN+rVV10": {"barrier for hopping, in the easiest direction": "The route runs along [1-210]. On the corrected potential the route has 6 moves, of 0.8, 1.5, 2.4, 2.4, 1.5 and 0.8 Å, and advances by (2.8, 1.5) Å.", "barrier for hopping, in any other direction": "The route runs across [1-210]. On the corrected potential the route has 4 moves, of 1.6, 2.5, 1.5 and 0.8 Å, and advances by (-2.5, 4.5) Å."}, "sites_and_saddles_in_r²SCAN+rVV10": {"lowest site": {"nearest_neighbours_A": "1 N at 1.19", "height_over_the_clean_slab's_outermost_atom_A": 1.04, "most_displaced_atom_of_the_slab": "Ga, by 1.01 Å, with its neighbours 2 N at 2.14, 1 N at 2.73, 1 N at 2.95, 2 Ga at 3.05 Å", "adatom's_Bader_charge_e": 0.83, "adatom's_Hirshfeld_moment_muB": 0.0, "highest_filled_and_lowest_empty_level_at_the_sampled_k_points_from_the_vacuum_eV": {"r²SCAN+rVV10": [-5.19, -4.09], "HSE06+D3(BJ)": [-5.33, -3.7]}, "atoms_around_the_adatom_A": "C 0.00 0.00 0.00; N 0.45 -0.83 -0.72; Ga -0.95 1.74 -1.17; Ga 1.87 0.28 -1.97; Ga -1.25 -1.41 -1.97; N -2.02 0.34 -1.98; N 0.81 1.88 -1.98; N 3.44 0.34 -1.02; N -2.16 -2.70 -1.02; Ga 1.75 -3.22 -0.45; N -1.82 3.34 -1.07; Ga 1.81 3.35 -1.30; Ga -3.79 0.30 -1.30"}, "saddle of the hop in the easiest direction": {"energy_over_the_lowest_site_eV": 2.778, "nearest_neighbours_A": "1 N at 1.28", "height_over_the_clean_slab's_outermost_atom_A": -0.02, "most_displaced_atom_of_the_slab": "Ga, by 1.40 Å, with its neighbours 1 N at 2.08, 1 C at 2.10, 1 N at 2.24, 1 Ga at 2.88 Å", "adatom's_Bader_charge_e": 0.44, "adatom's_Hirshfeld_moment_muB": 0.0, "highest_filled_and_lowest_empty_level_at_the_sampled_k_points_from_the_vacuum_eV": {"r²SCAN+rVV10": [-5.23, -4.34], "HSE06+D3(BJ)": [-5.41, -3.94]}, "adatom's_rough_share_of_the_motion_along_the_path": 0.39, "atoms_around_the_adatom_A": "C 0.00 0.00 0.00; N 0.17 -0.72 -1.05; N 0.16 1.83 -0.08; Ga -1.93 -0.78 0.15; Ga 1.63 0.84 1.01; Ga -1.57 1.99 -0.81; Ga 0.95 -2.56 -0.80; Ga -0.28 -0.14 -2.86; N -2.77 0.82 0.05; N 2.87 0.74 -0.85; N -1.26 1.50 -2.73; N 2.63 -2.32 0.00; N -2.73 -2.27 -0.76; Ga 1.24 3.34 -0.83; N -0.17 -3.83 0.02; Ga 2.48 1.26 -2.69; Ga 3.71 -0.97 -0.77; N 1.43 -0.03 -3.67; N -1.38 -1.53 -3.62"}, "saddle of the hop in another direction": {"energy_over_the_lowest_site_eV": 2.939, "nearest_neighbours_A": "1 N at 1.76, 1 Ga at 1.95, 1 N at 2.05, 1 Ga at 2.23", "height_over_the_clean_slab's_outermost_atom_A": 0.67, "most_displaced_atom_of_the_slab": "Ga, by 0.44 Å", "adatom's_Bader_charge_e": -0.3, "adatom's_Hirshfeld_moment_muB": 0.0, "highest_filled_and_lowest_empty_level_at_the_sampled_k_points_from_the_vacuum_eV": {"r²SCAN+rVV10": [-5.14, -4.05], "HSE06+D3(BJ)": [-5.53, -3.61]}, "adatom's_rough_share_of_the_motion_along_the_path": 0.76, "atoms_around_the_adatom_A": "C 0.00 0.00 0.00; N 0.30 0.83 -1.52; Ga -1.73 0.72 -0.53; N -0.01 -1.91 -0.73; Ga 1.32 -0.81 -1.60; Ga 1.25 2.33 -0.84; N 2.94 -0.65 -0.71; N -2.66 -0.61 -1.59; Ga -1.72 -2.28 -1.51; N -2.44 2.40 -0.63; Ga -0.17 1.46 -3.40; Ga 0.86 -3.57 -0.86; N 0.37 3.91 -0.68; N 1.45 -1.39 -3.46; N 3.03 2.42 -1.53; Ga -1.35 3.68 -1.43"}, "rearranged structure": {"energy_over_the_lowest_site_eV": -0.106, "nearest_neighbours_A": "1 N at 1.21, 1 N at 1.24", "height_over_the_clean_slab's_outermost_atom_A": 0.92, "most_displaced_atom_of_the_slab": "N, by 3.92 Å, with its neighbours 1 C at 1.21 Å", "adatom's_Bader_charge_e": 1.67, "adatom's_Hirshfeld_moment_muB": 0.0, "highest_filled_and_lowest_empty_level_at_the_sampled_k_points_from_the_vacuum_eV": {"r²SCAN+rVV10": [-5.05, -4.11]}, "atoms_around_the_adatom_A": "C 0.00 0.00 0.00; N 0.45 -0.85 0.73; N -0.41 0.81 -0.85; Ga 1.05 -1.98 -0.74; Ga 0.81 1.98 -1.82; Ga -2.15 0.45 -1.76; N 2.33 -0.94 -1.81; N -0.50 -2.52 -1.80; N -3.13 -0.91 -0.92; Ga 3.14 0.68 -1.26; Ga -2.25 -2.48 -1.15; N -1.72 -0.16 -3.61; N 1.06 1.32 -3.64; N -0.11 3.61 -1.80; N -3.00 2.15 -1.79; Ga -2.01 3.62 -0.18; Ga -0.79 -1.88 -3.63; Ga 1.97 -0.42 -3.66"}}, "clean_surface": {"band_edges_on_a_Γ_centred_2x2_mesh_from_the_vacuum_eV": {"r²SCAN+rVV10": [-5.87, -3.9], "HSE06+D3(BJ)": [-6.27, -3.46]}, "the_same_at_the_k_points_of_the_adatom's_runs,_which_can_miss_the_edges": {"r²SCAN+rVV10": [-5.87, -3.91], "HSE06+D3(BJ)": [-6.27, -3.46]}}, "free_atom": {"moment_muB": {"r²SCAN+rVV10": 2.0, "rev-vdW-DF2": 2.0, "PBEsol": 2.0, "HSE06+D3(BJ)": 2.0}}, "notes_on_the_results": {"doubts": ["The search met a structure in which the atom has gone beneath the surface, or displaced or reacted with its atoms, and which is 0.11 eV lower in r²SCAN+rVV10. So any barriers are those of a metastable adatom, and the barrier to that structure, which wasn't calculated, may be lower."]}, "run_times": ["r²SCAN+rVV10 relaxation of a clean slab (96 atoms): 100 s on 16 vCPUs (AMD EPYC).", "search for sites and paths on the learned potential PET-MAD-S v1.6.0 (97 atoms): 1,064 s on 8 vCPUs (AMD EPYC).", "r²SCAN+rVV10 single points that steer the search in the DFT code, 19 runs (97 atoms): 81 to 633 s each on 16 vCPUs (AMD EPYC, AMD EPYC 9755, Intel Xeon, Intel Xeon 6975P-C, Intel Xeon Platinum 8488C).", "search for sites and paths on the learned potential PET-OMat-S v1.0.0, corrected to the DFT points so far, 4 runs (97 atoms): 429 to 1,169 s each on 8 vCPUs (AMD EPYC).", "r²SCAN+rVV10 points that settle a minimum, and its search for lower states, in the DFT code, 2 runs (97 atoms): 490 to 1,061 s each on 16 vCPUs (AMD EPYC, Intel Xeon Platinum 8375C).", "r²SCAN+rVV10 points that settle a saddle, and its search for lower states, in the DFT code, 2 runs (97 atoms): 449 to 1,354 s each on 16 vCPUs (AMD EPYC, Intel Xeon).", "r²SCAN+rVV10 single point of a clean slab, with the search for lower states, in the DFT code (96 atoms): 75 s on 16 vCPUs (AMD EPYC).", "r²SCAN+rVV10 states of a free atom in the DFT code (1 atoms): 70 s on 8 vCPUs (Intel Xeon).", "r²SCAN+rVV10 single point of a clean slab, for its band edges, in the DFT code (96 atoms): 11 s on one H200.", "r²SCAN+rVV10 single points for the adatom's vibrations in the DFT code, 2 runs (97 atoms): 77 to 192 s each on 16 vCPUs (AMD EPYC, AMD EPYC 9755).", "rev-vdW-DF2 relaxation of a clean slab, 2 runs (96 atoms): 28 to 140 s each on 16 vCPUs (AMD EPYC).", "rev-vdW-DF2 single point of a clean slab, with the search for lower states, in the DFT code (96 atoms): 91 s on 16 vCPUs (AMD EPYC).", "rev-vdW-DF2 states of a free atom in the DFT code (1 atoms): 228 s on 8 vCPUs (AMD EPYC 9755).", "rev-vdW-DF2 points that settle a minimum, and its search for lower states, in the DFT code (97 atoms): 515 s on 16 vCPUs (Intel Xeon).", "rev-vdW-DF2 points that settle a saddle, and its search for lower states, in the DFT code, 2 runs (97 atoms): 474 to 551 s each on 16 vCPUs (AMD EPYC, Intel Xeon).", "PBEsol relaxation of a clean slab, 2 runs (96 atoms): 22 to 100 s each on 16 vCPUs (AMD EPYC).", "PBEsol single point of a clean slab, with the search for lower states, in the DFT code (96 atoms): 62 s on 16 vCPUs (AMD EPYC).", "PBEsol states of a free atom in the DFT code (1 atoms): 78 s on 8 vCPUs (Intel Xeon).", "PBEsol points that settle a minimum, and its search for lower states, in the DFT code (97 atoms): 228 s on 16 vCPUs (AMD EPYC).", "PBEsol points that settle a saddle, and its search for lower states, in the DFT code, 2 runs (97 atoms): 302 to 460 s each on 16 vCPUs (AMD EPYC).", "HSE06+D3(BJ) single point of a clean slab, with the search for lower states, in the DFT code (96 atoms): 38 s on one H200.", "HSE06+D3(BJ) states of a free atom in the DFT code (1 atoms): 157 s on 8 vCPUs (AMD EPYC 9755).", "HSE06+D3(BJ) single point of a clean slab, for its band edges, in the DFT code (96 atoms): 11 s on one H200.", "HSE06+D3(BJ) single points, with the search for lower states, in the DFT code (97 atoms): 92 s on one H100."]}